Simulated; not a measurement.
{"material": "amorphous SiO₂/largely crystalline HfO₂ with an oxide layer of 75% Lu and 25% Ho", "family": "dipole layers between amorphous silica and largely crystalline hafnia", "design": {"dopant": "Ho", "codopant": "Lu", "share": 75}, "added_cations_1e14_per_cm2": {"Ho": 1.81, "Lu": 5.44}, "method": "Learned potentials made this structure. NEP89 quenched the two films, and PET-MAD relaxed them, and then, with every mass set to 25 u, melted the middle of the stack at 5000 K, held it at 3200 K for 4.5 ps, cooled it to 1400 K in 9 ps and then to 100 K, and relaxed it. r²SCAN in our DFT code at 500 eV (PAW, Γ point, dipole correction) then relaxed it for up to 12 steps, towards 0.12 eV/Å. Atoms tagged 0 stayed where the potentials put them, and those tagged 2 moved as one body. The undoped stacks' and crystalline oxides' values were calculated beforehand in our DFT code, with the same PAW files. A threshold shift is the vacuum step of a blank, which is the same stack with a layer of HfO₂, less this stack's. The learned potential is poor for open 4f shells, so it melted Y in place of Ho, and only the DFT relaxation tells the two apart. There Ho is trivalent, with its 4f electrons held in the core, so their levels are left out of the gap.", "check_against_measurements": "This method missed its check: for six elements, differences between mean shifts were 0.32 V off, where 0.25 was allowed and predicting no change gives 0.44. That supports a large change's direction, and not its size. The other quantities are unchecked. No measured shift was compared for Ho. No measured shift was compared for Lu.", "limits": "There is no silicon channel, gate metal or fixed charge, and the layer was put at the interface by hand. The potentials have no explicit long-range electrostatics. PET-MAD's energies favour large dipoles more than r²SCAN's do, so it probably exaggerates differences between layers. The slab's free faces can set its gap. The melt's height is fixed by an assumed volume for each oxide, which the added thickness mostly repeats.", "note": "This is one small glass. Its step scatters from glass to glass by 0.6 to 1.2 V, depending on the layer, so only the mean of many is a prediction. A state's shares are as our DFT code divides it among the atoms, and another division would give other shares.", "caution": "Some of these results are doubtful; see the notes after them.", "zero_of_the_shifts": "The blank only adds HfO₂ to HfO₂, which should shift nothing, yet its vacuum step lies 0.26 ± 0.05 V from that of the stack with no layer, for an unknown cause. So the zero of these shifts is unsure by about that much, and those from the blank were mostly more negative than the measured ones. This layer's mean shift is negative from the blank and positive from the stack with no layer, so the calculation doesn't show which way it moves a threshold.", "threshold_shift_of_all_cells_V": {"mean": -0.136, "standard_error": 0.077, "cells": 128, "mean_from_the_stack_with_no_layer": 0.129}, "r2SCAN": {"vacuum_step_hafnia_less_silica_eV": -2.43, "slab_gap_eV": 3.234, "highest_filled_state_shares": {"O": 0.93, "Si": 0.04, "Hf": 0.0, "Lu": 0.03, "Ho": 0.0}, "lowest_empty_state_shares": {"O": 0.4, "Si": 0.0, "Hf": 0.6, "Lu": 0.0, "Ho": 0.0}, "threshold_shift_V": 0.653, "largest_force_left_eV_per_angstrom": 0.069, "dopants": {"Ho": {"effective_coordination_number": 5.03, "oxygen_bond_angstrom": 2.232, "share_of_its_oxygens_on_Si": 0.55, "share_of_its_oxygens_on_Hf": 0.55}, "Lu": {"effective_coordination_number": 5.47, "oxygen_bond_angstrom": 2.211, "share_of_its_oxygens_on_Si": 0.69, "share_of_its_oxygens_on_Hf": 0.52}}, "Si_O_Si_bridges": 37, "oxygens_on_one_Si": 22, "O_O_bonds": 0}, "structure_from_the_learned_potentials": {"cell_angstrom": [10.5, 10.5, 29.0], "elements": "O O Si O Si Si Si O O O O Si O O O O O O O Si O Si O Si O Si Si O O Si O Si O O O O O Si O O Si O Si Si O O Si O O O O Si Si O O O Si O Si O O O O O O O O Si O Si Si O O O O O Hf O O Hf Hf Hf O O Hf O O O O O Hf O O Hf Hf Hf Hf O O O O O Hf O Hf O O O Hf O O O O O O O Hf Hf Hf Hf Hf O Hf Hf O O O O O O Hf O O Hf O O O Hf O O Hf O O O O O O O O Lu O Lu O O Lu O Ho Lu Lu Lu O O O Ho", "tags": "10101110010010010110101010010010010000111011101000000100111001110110001011212111111121122221121212111121122121122222111111212111111121111221111111111111111111111111", "positions_angstrom": [[3.494, 1.484, 10.026], [4.858, 1.587, 7.57], [4.93, 6.719, 9.45], [4.294, 5.002, 6.648], [1.327, 3.88, 13.024], [2.919, 1.674, 11.55], [1.719, 9.469, 12.367], [9.667, 4.363, 6.052], [8.791, 8.791, 8.196], [3.08, 0.64, 15.534], [9.619, 6.216, 7.716], [8.195, 3.984, 6.673], [4.173, 5.716, 10.395], [8.882, 0.385, 5.101], [7.023, 5.058, 6.317], [9.371, 2.657, 10.419], [2.601, 3.229, 5.836], [1.838, 0.481, 11.801], [7.207, 3.956, 11.009], [2.325, 1.642, 5.937], [6.054, 1.612, 14.912], [7.65, 1.052, 5.947], [2.055, 8.336, 11.337], [9.894, 7.629, 8.452], [4.675, 7.624, 12.751], [5.708, 5.776, 6.905], [1.197, 8.036, 6.176], [10.081, 7.571, 10.041], [0.794, 8.129, 7.774], [0.125, 5.529, 6.622], [5.806, 7.723, 10.404], [8.999, 10.402, 8.201], [2.305, 1.253, 7.54], [6.994, 9.062, 12.283], [0.942, 1.291, 5.194], [7.701, 0.554, 7.499], [5.988, 5.991, 8.492], [3.509, 1.893, 8.447], [2.942, 9.468, 13.541], [1.17, 5.5, 10.773], [6.174, 7.704, 11.972], [0.524, 9.231, 5.324], [4.183, 8.516, 14.035], [9.409, 0.833, 14.079], [3.91, 4.585, 15.507], [8.339, 3.732, 8.27], [10.067, 6.47, 16.085], [3.242, 3.494, 8.456], [4.696, 9.592, 7.013], [5.389, 7.23, 6.243], [7.774, 2.646, 5.894], [4.857, 0.524, 6.312], [4.173, 8.086, 6.921], [9.771, 6.524, 12.388], [3.883, 7.493, 8.414], [3.593, 0.827, 5.328], [8.376, 3.86, 9.909], [3.398, 7.6, 15.106], [10.262, 6.192, 10.88], [1.544, 5.079, 7.282], [6.196, 0.616, 5.413], [8.866, 2.26, 14.697], [7.32, 1.244, 11.414], [9.621, 0.884, 12.462], [0.556, 6.672, 5.555], [9.198, 0.218, 9.789], [1.747, 3.07, 14.445], [10.387, 0.167, 5.681], [2.803, 8.039, 6.06], [2.924, 4.26, 7.052], [8.861, 1.244, 11.015], [10.269, 0.291, 7.291], [4.967, 2.618, 20.68], [8.382, 0.824, 21.086], [6.023, 4.402, 22.075], [4.969, 9.603, 20.55], [1.748, 6.148, 23.052], [4.963, 6.136, 20.672], [1.459, 2.467, 17.301], [1.859, 6.103, 19.208], [0.204, 2.896, 15.808], [3.626, 0.654, 17.432], [7.736, 1.132, 17.239], [8.551, 7.914, 21.034], [9.433, 0.899, 22.83], [8.886, 6.941, 15.071], [7.516, 2.718, 19.526], [6.021, 0.901, 22.082], [8.219, 2.649, 23.177], [3.078, 7.9, 23.014], [6.911, 6.154, 21.457], [7.337, 9.545, 19.439], [2.115, 5.322, 13.396], [1.748, 9.645, 23.056], [4.006, 7.881, 21.244], [6.912, 2.65, 21.458], [1.374, 2.533, 19.341], [8.217, 6.144, 23.172], [7.08, 6.744, 19.386], [3.411, 7.788, 19.234], [9.867, 2.454, 18.917], [2.009, 9.815, 17.52], [9.435, 4.4, 22.817], [5.43, 9.357, 14.558], [7.292, 2.886, 15.963], [3.074, 0.897, 23.003], [10.497, 2.641, 22.114], [2.545, 5.728, 17.372], [6.912, 9.651, 21.46], [8.459, 4.619, 20.972], [2.51, 6.142, 21.17], [8.217, 9.645, 23.183], [10.496, 6.147, 22.116], [10.495, 9.645, 22.125], [6.021, 7.901, 22.084], [0.708, 4.394, 23.89], [4.052, 4.36, 21.216], [4.013, 0.891, 21.172], [5.527, 8.029, 18.491], [8.91, 4.142, 18.89], [4.382, 4.506, 17.49], [5.148, 6.511, 17.314], [9.434, 7.9, 22.826], [8.758, 7.95, 18.945], [3.076, 4.401, 23.002], [4.408, 2.491, 17.032], [0.386, 5.078, 15.713], [3.051, 1.064, 19.322], [0.557, 0.748, 19.92], [7.227, 4.466, 14.696], [2.355, 5.911, 15.386], [2.476, 9.552, 21.147], [0.708, 0.9, 23.899], [8.689, 0.813, 19.032], [7.26, 8.216, 17.202], [0.434, 9.165, 13.352], [0.48, 4.584, 19.335], [1.747, 2.646, 23.05], [0.707, 7.894, 23.897], [5.075, 9.783, 17.508], [1.291, 9.528, 19.327], [3.29, 4.33, 19.267], [0.465, 7.613, 19.356], [2.463, 2.705, 21.189], [2.166, 3.092, 11.86], [7.13, 6.635, 12.703], [9.129, 5.24, 10.272], [0.219, 0.8, 15.089], [8.328, 10.152, 14.431], [8.236, 4.763, 12.708], [10.247, 3.926, 13.032], [1.528, 9.594, 15.386], [9.747, 9.656, 18.419], [0.817, 7.5, 15.966], [2.756, 6.42, 11.618], [9.236, 6.302, 17.55], [6.11, 0.526, 12.898], [8.858, 8.198, 13.234], [6.81, 10.061, 16.128], [3.882, 2.426, 14.777], [4.13, 1.581, 12.663], [9.046, 3.654, 16.867], [6.476, 4.267, 17.326], [7.065, 6.113, 16.209]]}, "structure_after_r2SCAN": {"cell_angstrom": [10.5, 10.5, 29.0], "elements": "O O Si O Si Si Si O O O O Si O O O O O O O Si O Si O Si O Si Si O O Si O Si O O O O O Si O O Si O Si Si O O Si O O O O Si Si O O O Si O Si O O O O O O O O Si O Si Si O O O O O Hf O O Hf Hf Hf O O Hf O O O O O Hf O O Hf Hf Hf Hf O O O O O Hf O Hf O O O Hf O O O O O O O Hf Hf Hf Hf Hf O Hf Hf O O O O O O Hf O O Hf O O O Hf O O Hf O O O O O O O O Lu O Lu O O Lu O Ho Lu Lu Lu O O O Ho", "tags": "10101110010010010110101010010010010000111011101000000100111001110110001011212111111121122221121212111121122121122222111111212111111121111221111111111111111111111111", "positions_angstrom": [[3.489, 1.454, 10.003], [4.858, 1.587, 7.57], [4.906, 6.696, 9.427], [4.294, 5.002, 6.648], [1.264, 3.828, 12.958], [2.813, 1.654, 11.468], [1.689, 9.428, 12.184], [9.667, 4.363, 6.052], [8.791, 8.791, 8.196], [3.008, 0.624, 15.375], [9.619, 6.216, 7.716], [8.195, 3.984, 6.673], [4.157, 5.661, 10.348], [8.882, 0.385, 5.101], [7.023, 5.058, 6.317], [9.248, 2.684, 10.495], [2.601, 3.229, 5.836], [1.733, 0.454, 11.647], [7.025, 3.894, 10.939], [2.325, 1.642, 5.937], [5.962, 1.518, 14.774], [7.65, 1.052, 5.947], [2.047, 8.304, 11.151], [9.894, 7.629, 8.452], [4.596, 7.496, 12.708], [5.708, 5.776, 6.905], [1.197, 8.036, 6.176], [10.004, 7.538, 10.053], [0.794, 8.129, 7.774], [0.125, 5.529, 6.622], [5.745, 7.722, 10.375], [8.999, 10.402, 8.201], [2.305, 1.253, 7.54], [6.877, 9.02, 12.271], [0.942, 1.291, 5.194], [7.701, 0.554, 7.499], [5.988, 5.991, 8.492], [3.509, 1.893, 8.447], [2.95, 9.487, 13.313], [1.036, 5.399, 10.646], [6.093, 7.649, 11.936], [0.524, 9.231, 5.324], [4.08, 8.474, 13.915], [9.297, 0.754, 14.0], [3.833, 4.616, 15.358], [8.339, 3.732, 8.27], [9.926, 6.47, 15.938], [3.242, 3.494, 8.456], [4.696, 9.592, 7.013], [5.389, 7.23, 6.243], [7.774, 2.646, 5.894], [4.857, 0.524, 6.312], [4.173, 8.086, 6.921], [9.76, 6.407, 12.389], [3.883, 7.493, 8.414], [3.593, 0.827, 5.328], [8.238, 3.837, 9.892], [3.176, 7.659, 14.973], [10.154, 6.128, 10.846], [1.544, 5.079, 7.282], [6.196, 0.616, 5.413], [8.671, 2.156, 14.576], [7.229, 1.174, 11.395], [9.54, 0.793, 12.399], [0.556, 6.672, 5.555], [9.185, 0.245, 9.772], [1.76, 3.07, 14.356], [10.387, 0.167, 5.681], [2.803, 8.039, 6.06], [2.924, 4.26, 7.052], [8.77, 1.222, 10.997], [10.269, 0.291, 7.291], [4.756, 2.589, 20.474], [8.182, 0.8, 20.89], [5.814, 4.376, 21.866], [4.766, 9.581, 20.344], [1.539, 6.122, 22.842], [4.755, 6.104, 20.463], [1.235, 2.506, 17.088], [1.67, 6.088, 19.006], [0.02, 2.936, 15.512], [3.514, 0.632, 17.267], [7.641, 1.106, 17.08], [8.362, 7.88, 20.831], [9.224, 0.874, 22.62], [8.736, 6.9, 14.921], [7.302, 2.692, 19.336], [5.812, 0.876, 21.873], [8.01, 2.624, 22.967], [2.869, 7.874, 22.804], [6.702, 6.128, 21.247], [7.175, 9.522, 19.255], [2.0, 5.3, 13.256], [1.539, 9.62, 22.846], [3.8, 7.855, 21.037], [6.703, 2.625, 21.248], [1.166, 2.564, 19.086], [8.008, 6.118, 22.963], [6.881, 6.722, 19.203], [3.231, 7.767, 19.032], [9.658, 2.506, 18.791], [1.891, 9.799, 17.322], [9.226, 4.374, 22.607], [5.334, 9.278, 14.473], [7.144, 2.828, 15.866], [2.865, 0.872, 22.793], [10.288, 2.616, 21.904], [2.43, 5.711, 17.202], [6.702, 9.626, 21.251], [8.254, 4.607, 20.766], [2.307, 6.117, 20.969], [8.008, 9.62, 22.973], [10.287, 6.121, 21.907], [10.286, 9.62, 21.915], [5.812, 7.876, 21.874], [0.499, 4.369, 23.68], [3.842, 4.326, 21.016], [3.794, 0.871, 20.964], [5.365, 8.008, 18.298], [8.667, 4.153, 18.678], [4.258, 4.513, 17.334], [5.011, 6.504, 17.102], [9.224, 7.874, 22.616], [8.583, 7.927, 18.744], [2.867, 4.376, 22.792], [4.323, 2.491, 16.893], [0.274, 5.103, 15.576], [2.828, 1.035, 19.122], [0.301, 0.724, 19.631], [7.062, 4.396, 14.57], [2.228, 5.908, 15.241], [2.259, 9.534, 20.938], [0.499, 0.874, 23.689], [8.608, 0.79, 18.868], [7.123, 8.164, 17.041], [0.432, 9.081, 13.188], [0.283, 4.613, 19.111], [1.538, 2.621, 22.84], [0.498, 7.868, 23.687], [4.96, 9.779, 17.349], [1.112, 9.511, 19.091], [3.094, 4.288, 19.072], [0.294, 7.596, 19.159], [2.249, 2.673, 20.984], [2.015, 3.053, 11.739], [7.087, 6.58, 12.603], [8.932, 5.237, 10.326], [0.147, 0.802, 14.926], [8.321, 10.009, 14.394], [8.12, 4.688, 12.629], [10.18, 3.772, 13.194], [1.462, 9.571, 15.194], [9.579, 9.598, 18.188], [0.653, 7.521, 15.85], [2.646, 6.352, 11.459], [9.052, 6.262, 17.373], [5.924, 0.465, 12.787], [8.812, 8.153, 13.1], [6.733, 10.014, 15.986], [3.825, 2.434, 14.664], [4.009, 1.593, 12.588], [8.91, 3.631, 16.669], [6.396, 4.285, 17.224], [6.923, 6.076, 16.027]]}, "notes_on_the_results": {"known_limit": "Where our DFT code holds a lanthanide's 4f shell in the core, it uses pslibrary's PAW files with an added f projector. That projector was set by agreement with VASP, so a repeat in VASP isn't wholly independent. "}, "run_times": ["melt and quench of 2 cells with the learned potential PET-MAD, 64 runs (164 atoms): 2,231 to 6,120 s each on 4 vCPUs (AMD EPYC, Intel Xeon).", "r²SCAN relaxation in our DFT code, 128 runs (164 atoms): 119 to 1,340 s each on 16 vCPUs (AMD EPYC, Intel Xeon).", "HSE06 single point in our DFT code, 4 runs (164 atoms): 562 to 1,025 s each on 16 vCPUs (AMD EPYC, Intel Xeon)."]}